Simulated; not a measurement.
{"formula": "BiAuOSe", "space_group": "P2_1", "property": "Mössbauer parameters", "of": {"nucleus": "197Au"}, "method": {"name": "r²SCAN", "program": "dft", "known_error": "Those of linear gold(I) were 11 to 38% too small, and those of square-planar gold(III) up to 1.9 mm/s off, most of all where the measured one is near zero."}, "notes": ["Spin–orbit coupling is left out, which can move the gradients at and beside Bi and Au. In our tests it moved some heavy elements' by next to nothing, and Bi's in Bi₂Se₃ by over half.", "The line was fitted to shifts from −1.47 to +2.45 mm/s, so one outside that range may be further off.", "The remaining notes are on the crystal's structure and ground state.", "Without spin–orbit coupling, the gap in r²SCAN of a compound of Pb, Bi or Po can be far wider than the real one, as it is in PbTe and Bi₂Te₃.", "With spin–orbit coupling a gap in r²SCAN is usually too narrow, so it needn't be nearer the real one than the gap without."], "structure": {"cell": {"a": 5.781, "b": 5.786, "c": 10.839, "beta": 94.32}, "sites": [["Bi", "2a", -0.0299, 0, 0.1237], ["Bi", "2a", 0.486, 0.9988, 0.8953], ["Au", "2a", 0.1318, 0.4917, 0.4926], ["Au", "2a", 0.351, 0.2193, 0.3097], ["O", "2a", 0.2589, 0.2623, 0.9938], ["O", "2a", 0.2631, 0.7389, 0.9888], ["Se", "2a", 0.0273, 0.5031, 0.2693], ["Se", "2a", 0.3542, 0.4261, 0.6892]], "relaxed_in": "r²SCAN", "starting_structure": "a calculated one from the Open Quantum Materials Database"}, "values": {"sites": {"Au1": {"isomer_shift_mm_per_s": null, "quadrupole_splitting_mm_per_s": -4.05, "Vzz_1e21_V_per_m2": -38.1, "asymmetry": 0.16, "Vzz_axis": "towards a neighbouring Se"}, "Au2": {"isomer_shift_mm_per_s": null, "quadrupole_splitting_mm_per_s": -4.75, "Vzz_1e21_V_per_m2": -44.3, "asymmetry": 0.25, "Vzz_axis": "towards a neighbouring Se"}}}, "ground_state": {"method": "r²SCAN", "program": "dft", "energy_above_hull_meV_per_atom": 78, "magnetic_order": "none"}, "notes_on_the_results": {"notes": ["The parameters are for atoms at rest. Velocities are for the γ ray of 77.3 keV. The splitting has the sign of eQVzz, for the ground level's tabulated quadrupole moment Q of +547 mb (Stone, IAEA, INDC(NDS)-0833, 2021). A site's number counts its element's sites in the structure's order.", "At Au1 the isomer shift comes out as +1.09 mm/s.", "At Au2 the isomer shift comes out as +2.78 mm/s.", "By Löwdin's projections in the DFT code, Au1's d orbitals hold 9.73 electrons, and dxy + dx²−y² − (dxz + dyz)/2 − dz² is +0.19, with z along the axis of Vzz; Au2's d orbitals hold 9.67 electrons, and dxy + dx²−y² − (dxz + dyz)/2 − dz² is +0.18, with z along the axis of Vzz. These counts move charge from anions to cations, so they compare only between sites with like neighbours, and to about 0.03 electron. A positive imbalance makes Vzz more positive, but uneven p orbitals, which aren't counted, often outweigh it.", "The isomer shift is against a source in Pt, from the density at the nucleus by a straight line that is fitted to the measured shifts of 12 sites. It misses those by nearly a fifth of their range, so the shift isn't given as a value."]}, "run_times": {"this_property": ["r²SCAN single point with electric field gradients (16 atoms, 120 k-points): 57 s on 4 vCPUs (Intel Xeon).", "r²SCAN single point (16 atoms, 120 k-points): 27 s on 16 vCPUs (AMD EPYC).", "Together these used 11 vCPU-minutes."]}}